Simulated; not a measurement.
{"formula": "MnVF5·2H2O", "space_group": "Imma", "property": "magnetic ground state among collinear orders", "method": {"name": "r²SCAN+U (U = 1.7 eV on Mn and 1 eV on V)", "program": "dft", "known_error": "On oxides and halides with a U in our tests, it told rightly whether a magnet has a net moment or is an antiferromagnet in 158 of 184, missed measured ordered moments by 0.3 μB on average, and gave an order to 10 of 11 that really have none. Its competing phases and elements may have used one too. Put on one zero, their energies agreed within 0.13 meV per atom in nine of ten, but about one magnetic run in fifty ended in another state."}, "notes": ["The moments are spins alone, and a site's is that within a sphere whose radius is about 0.4 of its atom's shortest bond.", "In our tests on five chlorides and bromides, the gap in r²SCAN with a U was up to 1.5 eV too narrow. We have tested no fluoride, whose gap may be several eV too narrow."], "caution": "Some of these results are doubtful; see the notes after them.", "structure": {"cell": {"a": 7.666, "b": 10.916, "c": 6.574}, "sites": [["Mn", "4a", 0, 0, 0], ["V", "4c", 0.25, 0.25, 0.25], ["O", "8h", 0, 0.0695, 0.6946], ["H", "16j", 0.1011, 0.0917, 0.6135], ["F", "4e", 0, 0.25, 0.3292], ["F", "16j", 0.2103, 0.1248, 0.0497]], "relaxed_in": "r²SCAN+U (U = 1.7 eV on Mn and 1 eV on V)", "starting_structure": "a calculated one from the Materials Project"}, "values": {"magnetic_order": "antiferromagnetic", "kind_of_order_is_decided_in_this_method": false, "net_moment_μB_per_formula_unit": 0.0, "site_moments_μB": {"Mn": [4.29, -4.29], "V": [1.53, -1.53]}, "list_of_orders": [{"order": "the ground state's order (spins opposed in half of the Mn–V pairs at 3.72 Å, all of the V–V pairs at 3.83 Å, all of the Mn–Mn pairs at 5.05 Å and all at 5.46 Å)", "energy_meV_per_magnetic_atom": -4.9}, {"order": "spins opposed in half of the Mn–V pairs at 3.72 Å, all of the V–V pairs at 3.83 Å, all of the Mn–Mn pairs at 5.05 Å and none at 5.46 Å", "energy_meV_per_magnetic_atom": -4.9}, {"order": "spins opposed in half of the Mn–V pairs at 3.72 Å, all of the V–V pairs at 3.83 Å, none of the Mn–Mn pairs at 5.05 Å and all at 5.46 Å", "energy_meV_per_magnetic_atom": -4.8}, {"order": "Mn opposed to V (spins opposed in all of the Mn–V pairs at 3.72 Å, none of the V–V pairs at 3.83 Å, none of the Mn–Mn pairs at 5.05 Å and none at 5.46 Å)", "energy_meV_per_magnetic_atom": -1.6}, {"order": "parallel spins", "energy_meV_per_magnetic_atom": 0}]}, "ground_state": {"method": "r²SCAN+U", "program": "dft", "energy_above_hull_meV_per_atom": 0}, "notes_on_the_results": {"notes": ["By their coarse meshes of k-points, the list's energies can be several meV off.", "The magnetic order is undecided, since the lowest states are too close to rank with confidence. One of them has a net moment of 5.0 μB per formula unit, and the values are for another. Spins are opposed in half of the Mn–V pairs at 3.72 Å and in all of the V–V pairs at 3.83 Å. The spins form alternating (110) layers, 3.1 Å apart. The pairs that F bridges at over 140° are V–F–V at 3.83 Å (150°), all opposed.", "This is the lowest state found from 13 collinear starts. The list's distances and energies, per Mn or V atom, are from rougher runs with fewer k-points, on the structure relaxed from parallel spins. With the full k-points, and relaxed only where that promised a gain, this state lies 4.9 meV per Mn or V atom below parallel spins. Relaxing this order promised next to no gain, so its structure is the one to which the parallel start relaxed. The gap depends on the order: in r²SCAN+U and on the same k-points, another state, with a net moment of 5.0 μB per formula unit, has a gap that is 0.05 eV narrower. The list leaves out further states, from −4.7 up.", "The electrons with a U may settle in several states, and this is the lowest that a search found in this cell."]}}